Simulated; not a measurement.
{"fragment": "CHCO", "formula": "C2HO", "face": "Ir(100)", "about": "Part of a network of reactions for the thermal atomic layer deposition of Ir on itself. The slab was cut from the crystal at rev-vdW-DF2's lattice (a = 3.859 Å), and is 7.7 Å thick, with its lowest 60% of atoms held. In rev-vdW-DF2 its surface energy is 22% above that of the lowest face that was tried, (111). In rev-vdW-DF2's tests of this slab with Cl, CO and an adatom, a finer k-mesh than the energies' moved an energy of adsorption by up to 0.009 eV (0.5%), a wider cell (where the site was the same) by 0.02 eV (0.9%), and more held layers by 0.06 eV (3.3%), where the percentages are of those energies' mean size. This face is as it was cut. A real clean Ir(100) takes on a denser, nearly hexagonal top layer, which many adsorbates undo, and which wasn't calculated.", "method": "Plane-wave PAW DFT. rev-vdW-DF2 made the structures and vibrations, from starts that learned potentials proposed, and r²SCAN+rVV10, optB88-vdW and RPBE are single points on those structures. optB88-vdW is close kin to rev-vdW-DF2, so their agreement shows little, and RPBE has no dispersion, so it binds large fragments too weakly. A star marks what is adsorbed. Each fragment is alone in its cell on a clean face, where a film that grows is crowded and rough. Energies are electronic, with no zero-point energy unless they say so. The slab is Ir80, with its lowest 48 atoms held, in a cell of 1.19 nm² by 22.5 Å, with a dipole correction. Its k-mesh is 2×2 shifted for structures and 3×3 shifted for energies, which are extrapolated from a Gaussian smearing of 0.2 eV. Each energy had a search for lower electronic states. rev-vdW-DF2's also tested for a magnet, and the other methods have spin only where it found one. Free molecules and solids were relaxed in rev-vdW-DF2 too, in cells and meshes of their own, and each method has one cutoff for them and the slab. Atoms count as bonded within 1.22 times the sum of their covalent radii plus 0.1 Å, and hollows of different stacking aren't told apart. Wavenumbers are with the slab held still, so by the reduced mass the stretch of a bond to one of its atoms is too low, by up to about half where that atom is much the lighter.", "search": "The learned potential PET-MAD relaxed 112 starts, which were made by docking it at random sites. It then tried 64 changes to the lowest. Another learned potential relaxed 144 more starts. DFT relaxed 3 of the proposed structures.", "known_errors": ["Against 9 binding energies of H, O and small molecules on Ru, Rh and Ir, derived from measurements, the mean absolute error was 0.33 eV (29% of the mean size) in rev-vdW-DF2, 0.49 (43%) in r²SCAN+rVV10, 0.33 (29%) in optB88-vdW and 0.29 (25%) in RPBE. In rev-vdW-DF2, all of them were too strong. RPBE's error is mostly that of NH₃ and two alkanes, which it binds too weakly or not at all. In rev-vdW-DF2, 7 differences between them of over 0.2 eV (0.61 on average) were 25% off, and 100% had the right sign. So rev-vdW-DF2 missed our pass mark (0.2 eV and 25%, with differences under 50% off and 85% right in sign). Trends between faces are barely tested. No measured case had a halogen, a precursor or a large ligand, or was on Mo or a compound.", "A random 75 early fragments were searched again, about three times as hard and from another seed. In rev-vdW-DF2 that found a state over 0.1 eV lower (3% of a mean formation energy) in 6 of them, by at most 0.8 eV. The larger ones among them had had about 50 to 65 starts on PET-MAD, where later ones have 112."], "formation_energy_eV": {"reaction": "2 CH4(g) + H2O(g) → CHCO* + 4.5 H2(g)", "rev-vdW-DF2": 1.96, "r²SCAN+rVV10": 2.2, "optB88-vdW": 1.97, "RPBE": 2.81, "range": "0.85 eV, 38% of their mean size (0.24 eV without RPBE)", "signs": "agree"}, "in_rev-vdW-DF2": {"bonded": "C to 2 Ir; C to 1 Ir", "bonds_to_the_slab_Å": {"C1–Ir(s)": [2.08, 2.09], "C3–Ir(s)": [2.13]}, "own_bonds_Å": {"C1–H2": 1.1, "C1–C3": 1.48, "C3–O4": 1.21}, "bader_charge_e": -0.4, "bader_charges_e": {"C1": -0.25, "H2": 0.09, "C3": 0.78, "O4": -1.02}, "work_function_eV": {"clean": 5.81, "with_it": 5.95}, "d_band_centre_of_the_bonded_atoms_when_clean_eV": -2.02, "largest_move_of_a_slab_atom_Å": 0.07, "wavenumbers_cm-1": "60 169 255 316 409 429 649 782 918 1078 1622 2979", "poses_and_their_eV_above_it_on_the_structures_mesh": [["C to 2 Ir; C to 1 Ir", 0.0], ["C to 2 Ir (×2); O to 1 Ir", 0.05]], "structure_Å": "C1 0.00 0.00 1.56; H2 0.05 -0.59 2.49; C3 -0.27 1.44 1.75; O4 -0.30 2.09 2.77; Ir(s) -1.35 -0.54 0.05; Ir(s) 1.36 -0.51 0.07; Ir(s) -1.33 2.19 0.05"}, "run_times": ["a search for a fragment's poses with the learned potential PET-MAD (84 atoms): 911 s on 16 vCPUs (Intel Xeon).", "relaxations with a learned potential, and not DFT (84 atoms): 18 s on one shared H100.", "rev-vdW-DF2 relaxation of a slab, 4 runs (80 to 84 atoms): 58 to 165 s each on 16 vCPUs (AMD EPYC, Intel Xeon).", "rev-vdW-DF2 single point on a slab, with a search for lower electronic states, 4 runs (80 to 84 atoms): 42 to 492 s each on 16 vCPUs (AMD EPYC, Intel Xeon).", "r²SCAN+rVV10 single point on a slab, with a search for lower electronic states, 2 runs (80 to 84 atoms): 184 to 1,377 s each on 16 vCPUs (AMD EPYC, Intel Xeon).", "optB88-vdW single point on a slab, with a search for lower electronic states, 2 runs (80 to 84 atoms): 99 to 140 s each on 16 vCPUs (Intel Xeon).", "RPBE single point on a slab, with a search for lower electronic states, 2 runs (80 to 84 atoms): 84 to 131 s each on 16 vCPUs (Intel Xeon).", "rev-vdW-DF2 force constants of an adsorbate by finite differences in the DFT code (84 atoms): 1,044 s on 16 vCPUs (Intel Xeon)."]}